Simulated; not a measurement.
{"material": "amorphous SiO₂/largely crystalline HfO₂ with an oxide layer of 50% C and 50% Sr", "family": "dipole layers between amorphous silica and largely crystalline hafnia", "design": {"dopant": "C", "codopant": "Sr", "share": 50}, "added_cations_1e14_per_cm2": {"C": 3.63, "Sr": 3.63}, "method": "Learned potentials made this structure. NEP89 quenched the two films, and PET-MAD relaxed them, and then, with every mass set to 25 u, melted the middle of the stack at 5000 K, held it at 3200 K for 4.5 ps, cooled it to 1400 K in 9 ps and then to 100 K, and relaxed it. r²SCAN at 500 eV (PAW, Γ point, dipole correction) then relaxed it for up to 12 steps, towards 0.12 eV/Å. Atoms tagged 0 stayed where the potentials put them, and those tagged 2 moved as one body. The undoped stacks' and crystalline oxides' values were calculated beforehand in the DFT code, with the same PAW files. A threshold shift is the vacuum step of a blank, which is the same stack with a layer of HfO₂, less this stack's. In trials with C alone, no chain of bonds joined the silica to the hafnia in 12 of 16 cells. The shift of such a cell is that of two separate faces with the oxide between them, and not of a bonded gate stack. About half of the carbon was free CO₂.", "check_against_measurements": "This method missed its check: for six elements, differences between mean shifts were 0.32 V off, where 0.25 was allowed and predicting no change gives 0.44. That supports a large change's direction, and not its size. The other quantities are unchecked. No measured shift was compared for C. Measured with Sr alone, in other stacks: the most negative of five caps of unknown dose (Kirsch et al., Applied Physics Letters, 2008), whose shifts were 0.25 to 0.6 V in size (Sivasubramani et al., VLSI Symposium 2007).", "limits": "There is no silicon channel, gate metal or fixed charge, and the layer was put at the interface by hand. The potentials have no explicit long-range electrostatics. PET-MAD's energies favour large dipoles more than r²SCAN's do, so it probably exaggerates differences between layers. The slab's free faces can set its gap. The melt's height is fixed by an assumed volume for each oxide, which the added thickness mostly repeats.", "note": "This is one small glass. Its step scatters from glass to glass by 0.6 to 1.2 V, depending on the layer, so only the mean of many is a prediction. A state's shares are as the DFT code divides it among the atoms, and another division would give other shares.", "zero_of_the_shifts": "The blank only adds HfO₂ to HfO₂, which should shift nothing, yet its vacuum step lies 0.26 ± 0.05 V from that of the stack with no layer, for an unknown cause. So the zero of these shifts is unsure by about that much, and those from the blank were mostly more negative than the measured ones.", "threshold_shift_of_all_cells_V": {"mean": -0.908, "standard_error": 0.102, "cells": 125, "mean_from_the_stack_with_no_layer": -0.639}, "r2SCAN": {"vacuum_step_hafnia_less_silica_eV": -0.884, "slab_gap_eV": 3.514, "highest_filled_state_shares": {"Si": 0.0, "O": 0.95, "Hf": 0.01, "C": 0.02, "Sr": 0.02}, "lowest_empty_state_shares": {"Si": 0.37, "O": 0.6, "Hf": 0.01, "C": 0.01, "Sr": 0.01}, "threshold_shift_V": -0.722, "largest_force_left_eV_per_angstrom": 0.334, "dopants": {"C": {"effective_coordination_number": 2.69, "oxygen_bond_angstrom": 1.252, "share_of_its_oxygens_on_Si": 0.09, "share_of_its_oxygens_on_Hf": 0.45}, "Sr": {"effective_coordination_number": 5.91, "oxygen_bond_angstrom": 2.574, "share_of_its_oxygens_on_Si": 0.26, "share_of_its_oxygens_on_Hf": 0.7}}, "Si_O_Si_bridges": 44, "oxygens_on_one_Si": 7, "O_O_bonds": 0}, "structure_from_the_learned_potentials": {"cell_angstrom": [10.5, 10.5, 30.0], "elements": "Si Si O O Si O O Si O Si Si Si O O O O Si Si O O O O Si O O O O O Si O Si O O O O O Si O Si O Si O O O O O O O O O Si O Si Si Si Si O Si O O O O O Si Si O O O O O O Si O Hf O Hf O O O O O O O O O Hf O Hf Hf O O O O O O Hf Hf O Hf Hf O O O O O O Hf Hf O Hf Hf Hf O O Hf O Hf O O Hf O Hf O O Hf Hf O Hf O O O O O O Hf O O O O Hf O Hf O O C O O O C O O O O Sr O O Sr O C O O Sr C Sr", "tags": "01100001000110100010110101011010010101101011100000010111000111101101010122212111112121121221121211112112222111212221222222221211222111221122111111111111111111111111", "positions_angstrom": [[4.136, 7.156, 6.49], [7.535, 9.717, 11.45], [7.573, 3.416, 11.608], [8.192, 3.64, 8.808], [0.783, 10.255, 6.142], [3.46, 0.611, 9.174], [5.888, 6.121, 8.708], [4.006, 6.343, 11.839], [10.328, 5.417, 8.086], [1.398, 2.364, 6.635], [1.23, 7.497, 6.061], [4.915, 5.127, 14.477], [7.712, 8.102, 11.273], [1.045, 3.868, 6.211], [2.664, 2.891, 10.322], [9.166, 0.664, 9.007], [3.33, 0.616, 7.566], [4.938, 7.411, 9.105], [4.746, 6.244, 13.27], [4.761, 0.127, 7.027], [9.57, 1.004, 15.863], [8.516, 3.382, 16.366], [5.347, 4.935, 7.686], [3.577, 0.893, 11.703], [4.253, 4.158, 8.595], [5.057, 5.748, 15.966], [7.31, 9.97, 7.243], [1.237, 6.25, 10.019], [8.977, 7.081, 10.93], [4.71, 5.647, 6.37], [8.569, 3.878, 10.39], [0.608, 2.029, 8.016], [0.932, 1.259, 5.506], [1.059, 0.896, 10.377], [3.703, 7.352, 8.048], [4.104, 4.817, 11.212], [5.804, 9.42, 7.311], [5.21, 2.439, 10.417], [9.33, 2.461, 15.183], [8.168, 1.87, 6.861], [10.393, 1.655, 9.467], [9.794, 10.191, 6.738], [8.666, 0.132, 11.883], [6.04, 10.324, 11.18], [2.512, 6.9, 12.128], [0.265, 6.257, 5.617], [1.03, 7.616, 7.69], [5.348, 8.243, 6.243], [2.071, 10.156, 7.16], [5.714, 8.797, 8.815], [7.937, 3.423, 7.234], [9.912, 2.912, 10.4], [8.584, 0.428, 7.485], [2.635, 1.258, 10.386], [4.11, 3.634, 10.114], [1.111, 6.215, 11.642], [6.418, 3.913, 7.058], [10.377, 4.962, 6.524], [2.784, 7.264, 5.633], [4.617, 7.323, 10.687], [10.24, 7.122, 11.974], [8.659, 5.493, 10.685], [0.14, 3.259, 14.8], [0.256, 6.779, 8.855], [5.218, 1.215, 11.525], [6.144, 4.172, 13.903], [2.973, 2.084, 6.937], [9.526, 7.614, 9.483], [0.846, 8.879, 5.29], [0.994, 4.852, 12.438], [8.918, 4.305, 6.28], [6.984, 3.025, 13.098], [3.551, 0.384, 24.646], [10.171, 7.382, 23.182], [6.037, 2.132, 22.882], [8.783, 5.937, 20.479], [6.034, 5.631, 22.889], [4.242, 7.312, 20.904], [3.484, 4.293, 14.776], [7.041, 5.225, 19.882], [4.729, 3.901, 21.024], [1.9, 5.854, 19.348], [0.785, 9.13, 22.89], [7.238, 1.647, 17.022], [0.783, 5.633, 22.895], [3.299, 4.842, 16.881], [10.162, 2.303, 18.95], [2.258, 2.133, 24.274], [5.962, 0.434, 19.398], [8.799, 3.881, 24.65], [8.76, 2.137, 22.686], [1.252, 8.317, 14.713], [10.085, 0.388, 21.104], [3.513, 2.139, 22.69], [7.179, 2.332, 19.704], [10.17, 3.882, 23.179], [3.382, 2.046, 20.609], [7.844, 7.669, 19.852], [0.718, 4.022, 19.213], [8.969, 1.966, 20.531], [6.035, 9.131, 22.887], [2.296, 0.553, 20.05], [9.991, 5.662, 18.883], [3.511, 9.13, 22.693], [3.549, 3.881, 24.648], [8.757, 5.631, 22.694], [2.257, 5.631, 24.279], [3.249, 9.219, 20.452], [7.574, 0.075, 20.555], [0.884, 7.242, 18.123], [2.256, 9.13, 24.277], [8.455, 10.23, 17.024], [8.799, 0.384, 24.64], [8.798, 7.382, 24.652], [7.506, 9.13, 24.275], [2.002, 3.505, 17.685], [10.174, 0.382, 23.173], [6.358, 3.88, 24.7], [3.508, 5.631, 22.692], [7.508, 2.133, 24.27], [3.548, 7.381, 24.647], [4.923, 0.382, 23.176], [6.36, 0.384, 24.7], [1.108, 3.88, 24.706], [3.424, 5.516, 20.526], [7.506, 5.63, 24.277], [6.58, 3.739, 17.319], [5.895, 3.795, 19.283], [1.11, 0.383, 24.7], [1.108, 7.384, 24.71], [6.358, 7.382, 24.702], [9.766, 3.917, 20.972], [5.254, 10.214, 15.148], [4.714, 0.424, 21.115], [4.92, 3.881, 23.175], [8.76, 9.128, 22.692], [2.146, 3.666, 20.608], [4.397, 5.175, 18.645], [0.786, 2.134, 22.887], [4.92, 7.38, 23.176], [4.608, 9.375, 19.072], [9.024, 9.175, 20.458], [10.043, 7.455, 21.113], [9.582, 9.755, 18.543], [1.471, 9.193, 15.574], [1.754, 8.443, 19.444], [4.183, 1.587, 15.996], [2.009, 6.263, 16.739], [8.872, 7.395, 15.81], [6.774, 9.852, 17.931], [5.849, 1.842, 12.867], [1.177, 8.921, 16.872], [1.936, 10.361, 15.386], [0.479, 5.961, 14.677], [8.192, 8.489, 16.079], [8.669, 6.774, 14.759], [5.997, 7.456, 18.309], [8.18, 2.451, 14.007], [4.708, 0.641, 15.571], [4.648, 2.054, 19.026], [9.744, 7.003, 16.686], [1.286, 0.74, 17.725], [7.434, 2.894, 16.909], [1.941, 2.885, 13.366]]}, "structure_after_r2SCAN": {"cell_angstrom": [10.5, 10.5, 30.0], "elements": "Si Si O O Si O O Si O Si Si Si O O O O Si Si O O O O Si O O O O O Si O Si O O O O O Si O Si O Si O O O O O O O O O Si O Si Si Si Si O Si O O O O O Si Si O O O O O O Si O Hf O Hf O O O O O O O O O Hf O Hf Hf O O O O O O Hf Hf O Hf Hf O O O O O O Hf Hf O Hf Hf Hf O O Hf O Hf O O Hf O Hf O O Hf Hf O Hf O O O O O O Hf O O O O Hf O Hf O O C O O O C O O O O Sr O O Sr O C O O Sr C Sr", "tags": "01100001000110100010110101011010010101101011100000010111000111101101010122212111112121121221121211112112222111212221222222221211222111221122111111111111111111111111", "positions_angstrom": [[4.136, 7.156, 6.49], [7.573, 9.712, 11.551], [7.538, 3.443, 11.534], [8.192, 3.64, 8.808], [0.783, 10.255, 6.142], [3.46, 0.611, 9.174], [5.888, 6.121, 8.708], [4.016, 6.34, 11.785], [10.328, 5.417, 8.086], [1.398, 2.364, 6.635], [1.23, 7.497, 6.061], [4.997, 5.316, 14.353], [7.774, 8.106, 11.316], [1.045, 3.868, 6.211], [2.686, 2.877, 10.302], [9.166, 0.664, 9.007], [3.33, 0.616, 7.566], [4.938, 7.411, 9.105], [4.9, 6.39, 13.119], [4.761, 0.127, 7.027], [9.644, 1.4, 15.835], [8.321, 3.65, 16.213], [5.347, 4.935, 7.686], [3.614, 0.89, 11.705], [4.253, 4.158, 8.595], [5.094, 6.093, 15.76], [7.31, 9.97, 7.243], [1.294, 6.234, 9.959], [9.014, 7.071, 10.953], [4.71, 5.647, 6.37], [8.589, 3.884, 10.37], [0.608, 2.029, 8.016], [0.932, 1.259, 5.506], [1.07, 0.884, 10.367], [3.703, 7.352, 8.048], [4.154, 4.811, 11.192], [5.804, 9.42, 7.311], [5.232, 2.426, 10.402], [9.308, 2.819, 15.129], [8.168, 1.87, 6.861], [10.406, 1.644, 9.468], [9.794, 10.191, 6.738], [8.69, 0.118, 12.026], [6.093, 10.337, 11.225], [2.505, 6.785, 12.154], [0.265, 6.257, 5.617], [1.03, 7.616, 7.69], [5.348, 8.243, 6.243], [2.071, 10.156, 7.16], [5.714, 8.797, 8.815], [7.937, 3.423, 7.234], [9.914, 2.903, 10.387], [8.584, 0.428, 7.485], [2.646, 1.249, 10.403], [4.126, 3.618, 10.109], [1.152, 6.072, 11.563], [6.418, 3.913, 7.058], [10.377, 4.962, 6.524], [2.784, 7.264, 5.633], [4.55, 7.363, 10.652], [10.31, 7.026, 11.951], [8.682, 5.496, 10.664], [0.08, 3.693, 14.828], [0.256, 6.779, 8.855], [5.245, 1.224, 11.533], [6.175, 4.275, 13.838], [2.973, 2.084, 6.937], [9.558, 7.627, 9.51], [0.846, 8.879, 5.29], [1.008, 4.706, 12.322], [8.918, 4.305, 6.28], [6.984, 3.108, 13.038], [3.608, 0.942, 24.206], [10.227, 7.939, 22.742], [6.094, 2.69, 22.442], [8.785, 6.469, 20.071], [6.091, 6.189, 22.449], [4.287, 7.87, 20.416], [3.531, 4.553, 14.646], [7.139, 5.784, 19.163], [4.779, 4.472, 20.597], [1.878, 6.426, 18.918], [0.842, 9.688, 22.45], [7.087, 1.834, 16.748], [0.84, 6.19, 22.455], [3.234, 5.387, 16.597], [10.199, 2.823, 18.568], [2.314, 2.69, 23.834], [6.017, 0.99, 18.896], [8.856, 4.438, 24.21], [8.817, 2.695, 22.246], [1.081, 8.889, 14.168], [10.109, 0.908, 20.658], [3.57, 2.697, 22.25], [7.19, 2.922, 19.285], [10.227, 4.439, 22.739], [3.414, 2.602, 20.185], [7.712, 8.197, 19.801], [0.701, 4.589, 18.821], [8.974, 2.491, 20.111], [6.092, 9.688, 22.447], [2.314, 1.1, 19.719], [9.975, 6.243, 18.448], [3.568, 9.687, 22.253], [3.605, 4.439, 24.208], [8.814, 6.188, 22.254], [2.313, 6.188, 23.839], [3.309, 9.791, 20.0], [7.662, 0.688, 20.048], [0.831, 7.874, 17.682], [2.313, 9.688, 23.837], [8.502, 10.452, 16.679], [8.856, 0.942, 24.2], [8.854, 7.939, 24.212], [7.562, 9.688, 23.835], [2.02, 3.987, 17.354], [10.23, 0.94, 22.733], [6.415, 4.438, 24.26], [3.565, 6.188, 22.252], [7.564, 2.69, 23.83], [3.604, 7.938, 24.207], [4.98, 0.94, 22.736], [6.417, 0.941, 24.26], [1.165, 4.438, 24.266], [3.387, 6.067, 20.116], [7.562, 6.188, 23.837], [6.269, 3.898, 16.853], [5.888, 4.341, 18.854], [1.167, 0.94, 24.26], [1.164, 7.941, 24.27], [6.414, 7.94, 24.262], [9.794, 4.487, 20.54], [4.977, 10.071, 14.997], [4.818, 0.985, 20.652], [4.976, 4.439, 22.735], [8.816, 9.685, 22.252], [2.171, 4.233, 20.199], [4.372, 5.72, 18.308], [0.842, 2.691, 22.447], [4.977, 7.937, 22.736], [4.578, 10.028, 18.558], [9.034, 9.668, 20.083], [10.126, 7.978, 20.647], [9.725, 9.811, 18.105], [1.363, 9.76, 15.004], [1.88, 9.032, 18.907], [4.154, 1.669, 15.58], [1.922, 6.785, 16.327], [8.825, 7.856, 15.273], [6.926, 10.074, 17.708], [5.876, 1.893, 12.864], [1.286, 9.478, 16.329], [1.726, 10.98, 14.76], [0.438, 6.279, 14.399], [8.177, 9.004, 15.346], [8.607, 7.068, 14.343], [5.922, 7.888, 18.171], [8.243, 2.612, 13.907], [4.558, 0.615, 15.284], [4.636, 2.588, 18.602], [9.696, 7.597, 16.204], [1.282, 1.198, 17.415], [7.212, 3.104, 16.603], [1.93, 2.808, 13.604]]}, "run_times": ["melt and quench of 2 cells with the learned potential PET-MAD, 64 runs (164 atoms): 3,120 to 6,365 s each on 4 vCPUs (AMD EPYC, Intel Xeon).", "r²SCAN relaxation, 126 runs (164 atoms): 110 to 1,113 s each on 16 vCPUs (AMD EPYC, Intel Xeon).", "HSE06 single point, 4 runs (164 atoms): 417 to 576 s each on 16 vCPUs (AMD EPYC)."]}